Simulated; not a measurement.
{"formula": "Sr2GaTaO6", "space_group": "I4/m", "property": "surface energy and band edges", "of": {"face": "(1 1 0)", "terminations": ["Sr2O2, with O at 1.75 Å beneath it as cut", "O, with GaTaO2 at 0.22 Å beneath it as cut"]}, "method": {"name": "r²SCAN on a slab, with HSE06 for the band edges that are marked so", "program": "dft", "known_error": "In our tests on ten faces, ionisation energies were on average 0.4 eV off in HSE06 and 0.8 in r²SCAN, and up to 1.1 and 1.7 too low (MgO), and seven faces' affinities 0.3 and 0.4 eV off on average, and up to 0.9 and 1.2; the surface energy is untested."}, "notes": ["The band edges are the crystal's own, and leave out the face's states in the gap, which either side may hold.", "The cut breaks 25.7 Sr–O (2.64 to 2.95 Å), 3.2 Ga–O (1.98 Å) and 3.2 Ta–O (1.98 Å) bonds per nm², for the two new faces together.", "The slab's two sides differ, so its energy and stress are their means, and any pair of numbers is in the order of the terminations.", "The slab is bare and stoichiometric. A learned potential (PET-OMat) chose its cut and starting positions, from which r²SCAN relaxed it, with its middle held. A reconstruction may have been missed.", "The remaining notes are on the crystal's structure and ground state.", "In a wide-gap oxide of Ti, V, Nb, Ta, Mo or W, the gap in r²SCAN is typically 0 to 15% below the measured edge of absorption, by our tests.", "With spin–orbit coupling a gap in r²SCAN is usually too narrow, so it needn't be nearer the real one than the gap without."], "structure": {"cell": {"a": 5.561, "c": 7.927}, "sites": [["Sr", "4d", 0, 0.5, 0.25], ["Ga", "2a", 0, 0, 0], ["Ta", "2b", 0, 0, 0.5], ["O", "4e", 0, 0, 0.2503], ["O", "8h", 0.2222, 0.2777, 0]], "relaxed_in": "r²SCAN", "starting_structure": "a measured one from the Crystallography Open Database", "slab": {"atoms": 50, "thickness_A": 19.7, "surface_cell": {"a": 5.58, "b": 5.58, "gamma": 90.4}}}, "values": {"mean_surface_energy_J_per_m2": 1.34, "ionisation_energy_eV": [4.38, 6.53], "electron_affinity_eV": [-0.23, 1.92], "ionisation_energy_hse06_eV": [5.07, 7.17], "electron_affinity_hse06_eV": [-0.62, 1.48], "filled_surface_states_above_valence_top_eV": 0.83, "mean_tensile_surface_stress_averaged_over_directions_N_per_m": 2.5, "outer_atoms_move_out_from_slab_middle_A": [{"O": 0.02, "Sr": -0.18}, {"O": -0.05}]}, "ground_state": {"method": "r²SCAN", "program": "dft", "energy_above_hull_meV_per_atom": 0, "magnetic_order": "none"}, "notes_on_the_results": {"notes": ["The slab's lowest empty level lies 0.9 eV below the crystal's conduction band. It isn't counted as a state of the face, since it is bound by under 0.7 eV, if at all, and so probably spreads into the vacuum.", "The values leave out spin–orbit coupling, which takes the crystal's gap from 4.61 to 4.50 eV, and can move both band edges."]}, "run_times": {"this_property": ["The learned potential PET-OMat, first guess at the structure, which DFT may not use (10 atoms): 9 s on 4 vCPUs (Intel Xeon).", "The learned potential PET-OMat, screening and relaxations of candidate slabs, 4 runs (at most 128 atoms): from 48 s (1 face) to 8.0 min (12 faces) on 16 vCPUs, summing to 13 min.", "r²SCAN single point, 7 runs: from 11 s (10 atoms, 112 k-points) to 52 s (50 atoms, 16 k-points, cell with vacuum) on 4 vCPUs, summing to 3.4 min.", "r²SCAN single point, 5 runs (cell with vacuum): from 20 s (50 atoms, 16 k-points) to 70 s (100 atoms, 12 k-points) on 16 vCPUs (Intel Xeon), summing to 3.0 min.", "r²SCAN relaxation in a fixed cell, 5 runs (cell with vacuum): from 15 s (60 atoms, 6 k-points, 7 steps) to 1.7 min (100 atoms, 6 k-points, 9 steps) on 16 vCPUs, summing to 3.4 min.", "r²SCAN single point with band energies, 3 runs (cell with vacuum): from 85 s (50 atoms, 16 k-points, bands at 20 k-points) to 2.2 min (100 atoms, 12 k-points, bands at 22 k-points) on 16 vCPUs (Intel Xeon), summing to 5.2 min.", "r²SCAN single point with band energies (10 atoms, 4×4×4 k-mesh, bands at 1 k-point): 4 s on 4 vCPUs (AMD EPYC 9R45).", "HSE06 single point with band energies (10 atoms, 4×4×4 k-mesh, bands at 3 k-points): 20 s on 16 vCPUs (Intel Xeon).", "HSE06 single point, 3 runs (cell with vacuum): from 29 s (30 atoms, 9 k-points) to 4.0 min (60 atoms, 6 k-points) on 16 vCPUs (Intel Xeon), summing to 5.1 min.", "r²SCAN single point, 2 runs: 5 s (10 atoms, 112 k-points) and 46 s (30 atoms, 16 k-points, cell with vacuum) on 4 vCPUs (Intel Xeon).", "r²SCAN relaxation in a fixed cell (30 atoms, 9 k-points, cell with vacuum, 5 steps): 35 s on 4 vCPUs (Intel Xeon 6975P-C).", "Together these used 8.5 vCPU-hours.", "These runs were for 3 cuts of its faces together."]}}